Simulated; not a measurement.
{"formula": "AlVO3", "space_group": "Pnma", "property": "orbital make-up of the electronic states", "method": {"name": "r²SCAN+U (U = 1 eV on V), with Löwdin's projections of the states", "program": "our DFT code", "known_error": "In our tests on eleven compounds of Cr to Ni, VASP's U, which acts on other orbitals than our DFT code's, gave the d states 1 to 9 points more of the valence edge, in one made the lowest empty state another band's, and moved the d states' centre up by up to 0.4 eV and the anion's p down by up to 0.6 in the five where those were compared, while another choice of orbitals often changes a share by 10 to 60% of itself."}, "notes": ["Our DFT code projects the states on free atoms' orbitals, made orthogonal by Löwdin's method, and our own script averages over energy, so counts and shares are approximate.", "A shell's centre is the mean energy of the middle 80% of its filled states, over all its element's atoms, and its marks are the means around their 10% and 90% points. Its count includes its share of the bonds, so a formally empty shell has one too.", "What a shell has below the lowest energy that is counted, as in the 2s bands of N, O and F, is left out, so its count can be short.", "Energies are from the valence-band top, and states are counted down to −12 eV. A shell may have gaps between its marks, so its centre is a mean and needn't be a level. Weight in a distant band can pull a mark far out, and the centre too.", "The U lowers the filled states of the shell that it acts on and raises the empty ones, so these figures depend on its size.", "The shares of the highest filled and the lowest empty state are means over any states that are degenerate with them. Those within 0.3 eV can differ, since a flatter band nearby can outweigh that state.", "The rest of the states lies in shells that aren't named, such as most elements' outer s, or in no orbital, as between the atoms. Most metals' empty p shells aren't projected on, so their neighbours' counts and shares take in part of that weight.", "The remaining notes are on the crystal's structure and ground state.", "In our tests on oxides, the gap in r²SCAN with a U missed measured ones by 0.5 eV on average, and was about as often too wide as too narrow.", "r²SCAN+U can choose the wrong magnetic order, or give one to a crystal that really has none."], "caution": "The crystal's structure or ground state is in some doubt; see the notes after the results.", "values": {"filled_shells": {"Al 3p": {"electrons_per_atom": 0.7, "centre_eV": -5.77, "lower_mark_eV": -7.3, "upper_mark_eV": -3.5}, "V 3d": {"electrons_per_atom": 3.1, "centre_eV": -2.09, "lower_mark_eV": -6.1, "upper_mark_eV": -0.2}, "O 2p": {"electrons_per_atom": 5.1, "centre_eV": -4.33, "lower_mark_eV": -7.0, "upper_mark_eV": -2.3}}, "shares_within_0.3_eV_of_the_valence_band_top_percent": {"V 3d": 79, "O 2p": 18, "Al 3p": 1, "the rest": 2}, "shares_within_0.3_eV_of_the_conduction_band_bottom_percent": {"V 3d": 87, "O 2p": 9, "Al 3p": 1, "the rest": 4}, "shares_of_the_highest_filled_state_percent": {"V 3d": 78, "O 2p": 20, "Al 3p": 1, "the rest": 1}, "shares_of_the_lowest_empty_state_percent": {"V 3d": 91, "O 2p": 4, "Al 3p": 1, "the rest": 3}, "other_spins_edge_below_the_valence_band_top_eV": 1.62, "other_spins_edge_above_the_conduction_band_bottom_eV": 1.18, "top_and_bottom_have_opposite_spins": false}, "structure": {"cell": {"a": 5.159, "b": 6.901, "c": 4.992}, "sites": [["Al", "4a", 0, 0, 0], ["V", "4c", 0.0578, 0.25, 0.4908], ["O", "4c", 0.4349, 0.25, 0.3864], ["O", "8d", 0.1733, 0.5548, 0.3329]], "relaxed_in": "r²SCAN+U (U = 1 eV on V)", "starting_structure": "a calculated one from the Open Quantum Materials Database"}, "ground_state": {"method": "r²SCAN+U", "program": "our DFT code", "energy_above_hull_meV_per_atom": 88, "magnetic_order": "ferromagnetic"}, "notes_on_the_results": {"notes": ["The remaining notes are on the crystal's structure and ground state.", "Another structure of this formula, one from the Materials Project in space group R-3, lies 65 meV per atom below the crystal.", "The gap depends on the magnetic order: on the k-points of the final runs in r²SCAN+U, an order with opposed spins at +5.8 meV per V has a gap about 0.3 eV wider than the given order's.", "The electrons with a U may settle in several states, and this is the lowest that a search found in this cell."]}, "run_times": {"this_property": ["Our DFT code, r²SCAN+U single point with density of states (20 atoms, 100 k-points, 968-point k-mesh for the density of states, spin-polarised): 49 s on 16 vCPUs (AMD EPYC)."]}}